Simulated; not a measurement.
{"formula": "NiTi3Sb2(PO4)6", "space_group": "R3", "property": "Mössbauer parameters", "of": {"nucleus": "121Sb"}, "method": {"name": "r²SCAN", "program": "dft", "known_error": "In our tests its isomer shifts missed 16 measured ones by 0.5 mm/s on average, and its quadrupole couplings missed 83 measured ones of various elements, three of them Sb's, by 10% in the median."}, "notes": ["The parameters are for atoms at rest. Velocities are for the γ ray of 37.13 keV. They are calculated without the U, on the structure and in the magnetic order that r²SCAN+U gave. The coupling is eQVzz, for the ground level's tabulated quadrupole moment Q of −543 mb (Stone, IAEA, INDC(NDS)-0833, 2021). A site's number counts its element's sites in the structure's order.", "The hyperfine field rests on the calculated magnetic order, leaves out its orbital and dipolar parts, and isn't given as a value. At Sb in Pd₂MnSb it was 15% too large (Phys. Rev. C 13, OSTI 7362589).", "The isomer shift is against InSb, from the density at the nucleus by a straight line that is fitted to the measured shifts of 16 sites. In our tests that line put InSb itself at +0.47 mm/s, and not at zero. How well it ranks similar crystals hasn't been tested.", "Spin–orbit coupling is left out, which can move the gradients at and beside Sb. In our tests it moved some heavy elements' by next to nothing, and Bi's in Bi₂Se₃ by over half.", "The gradients are those of the magnetic state, whose order, uneven filling of the orbitals or slight distortion can give a site a gradient or an asymmetry that the structure's symmetry forbids.", "The remaining notes are on the crystal's structure and ground state.", "In our tests on oxides, the gap in r²SCAN with a U missed measured ones by 0.5 eV on average, and was about as often too wide as too narrow.", "r²SCAN+U can choose the wrong magnetic order, or give one to a crystal that really has none."], "caution": "The crystal's structure or ground state is in some doubt; see the notes after the results.", "values": {"sites": {"Sb1": {"isomer_shift_mm_per_s": -7.06, "quadrupole_coupling_mm_per_s": 15.21, "Vzz_1e21_V_per_m2": -34.7, "asymmetry": 0, "Vzz_axis": "along c", "contact_hyperfine_field_T": null}, "Sb2": {"isomer_shift_mm_per_s": -4.84, "quadrupole_coupling_mm_per_s": 16.64, "Vzz_1e21_V_per_m2": -38.0, "asymmetry": 0, "Vzz_axis": "along c", "contact_hyperfine_field_T": null}}, "mean_isomer_shift_mm_per_s": -5.95}, "structure": {"cell": {"a": 8.428, "c": 23.224}, "sites": [["Ni", "3a", 0, 0, 0.009], ["Ti", "3a", 0, 0, 0.1996], ["Ti", "3a", 0, 0, 0.5024], ["Ti", "3a", 0, 0, 0.6988], ["Sb", "3a", 0, 0, 0.3729], ["Sb", "3a", 0, 0, 0.8825], ["P", "9b", 0.0024, 0.2902, 0.0947], ["P", "9b", 0.0431, 0.6667, 0.2635], ["O", "9b", 0.0265, 0.8127, 0.5406], ["O", "9b", -0.0182, 0.8055, 0.2569], ["O", "9b", 0.0568, 0.2089, 0.746], ["O", "9b", 0.0859, 0.2358, 0.0466], ["O", "9b", 0.1307, 0.4513, 0.8195], ["O", "9b", 0.1683, 0.7097, 0.3152], ["O", "9b", 0.1439, 0.5068, 0.1009], ["O", "9b", 0.1971, 0.7304, 0.6071]], "relaxed_in": "r²SCAN+U (U = 2.4 eV on Ni and 1.4 eV on Ti)", "starting_structure": "a calculated one from the Alexandria database"}, "ground_state": {"method": "r²SCAN+U", "program": "dft", "energy_above_hull_meV_per_atom": 62, "magnetic_order": "ferromagnetic", "kind_of_order_is_decided_in_this_method": false}, "notes_on_the_results": {"notes": ["At Sb1 the calculation gives a contact hyperfine field of +2.0 T, counted as positive along the crystal's net spin moment.", "At Sb2 the calculation gives a contact hyperfine field of −0.2 T, counted as positive along the crystal's net spin moment.", "By Löwdin's projections, Sb1's valence shell holds 1.81 s and 1.55 p electrons, of which the p orbital along the axis of Vzz holds 0.70 electrons, and the two across it 0.43 each on average; Sb2's valence shell holds 1.76 s and 1.66 p electrons, of which the p orbital along the axis of Vzz holds 0.78 electrons, and the two across it 0.44 each on average. These counts move charge from anions to cations, so they compare only between sites with like neighbours, and to about 0.03 electron. In our tests such counts followed large changes of a gradient, but not always those of about 10%. In a few test crystals an s electron was worth about −19 mm/s of shift, and a p electron +1.", "The remaining notes are on the crystal's structure and ground state.", "The crystal's relaxation moved far from the starting structure.", "The magnetic order is undecided, since the lowest states are too close to rank with confidence.", "The electrons with a U may settle in several states, and this is the lowest that a search found in this cell."]}, "run_times": {"this_property": ["r²SCAN single point, 3 runs (36 atoms, spin-polarised): from 32 s (25 k-points) to 87 s (98 k-points) on 16 vCPUs (AMD EPYC), summing to 3.4 min.", "r²SCAN single point with electric field gradients (36 atoms, 98 k-points, spin-polarised): 69 s on 16 vCPUs (AMD EPYC).", "Together these used 72 vCPU-minutes."]}}